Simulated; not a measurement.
{"formula": "Sc2SiO5", "space_group": "I4_1/amd", "property": "lattice thermal conductivity", "of": {"temperature_K": 300}, "method": {"name": "the phonons' Boltzmann equation with three-phonon, four-phonon and isotope scattering, and wave-like tunnelling between branches, on forces from r²SCAN", "program": "The DFT code, phono3py 4.13 and FourPhonon 1.3, with our own scripts for the force constants", "known_error": "In our test of r²SCAN near 300 K on 44 crystals that are bonded in three dimensions, it lay typically 13% above single crystals' measured values and 50% above polycrystals', and one in ten was off by a factor of 2."}, "notes": ["The crystal is taken as perfectly ordered, and any mixing of its elements on one kind of site, as in a solid solution, would usually lower the conductivity, and greatly if their masses differ widely.", "The conductivity is a mean over directions, for the perfect lattice as it is at 0 K, whether or not that survives to this temperature.", "The force constants were fitted to the forces in 68 randomly displaced supercells, with Born charges found by perturbation theory with r²SCAN.", "The strongest bonds set the cubic forces' share, which says little of a loosely held atom.", "The carriers' medians are weighted by the heat that each mode carries, and that of the free path needn't be the product of the other two. These medians follow whichever modes still carry the heat, so more scattering can raise them.", "The carriers' speed along a direction is only its part that way, and the figures that name no direction are of the mean.", "Branches are counted from the lowest at each wavevector.", "The phonons' mesh has 486 wavevectors, and a listed mode's share of the heat is that of all its equivalent wavevectors together. The modes nearest Γ also stand for the longer waves that the mesh misses, so their shares, and those of the lowest frequencies, depend on the mesh.", "Tunnelling between branches is in the conductivity, and is left out of the shares of the heat and of the medians.", "The grains' walls are taken to scatter every phonon. The values by axis within one grain have the bulk crystal's tunnelling.", "An element's sites are numbered in the order in which the structure lists them.", "Wavevectors q are in the reciprocal axes of the conventional cell.", "The remaining notes are on the crystal's structure and ground state.", "The gap in r²SCAN is typically 20 to 30% too narrow, by our tests."], "values": {"conductivity_W_per_m_K": 9.7, "conductivity_by_axis_W_per_m_K": {"a": 12, "b": 12, "c": 5.3}, "isotopically_pure_conductivity_W_per_m_K": 9.8, "conductivity_in_100_nm_grains_W_per_m_K": 7.2, "conductivity_by_axis_within_one_100_nm_grain_W_per_m_K": {"a": 8.9, "b": 8.9, "c": 3.7}, "frequency_below_which_heat_is_carried_in_100_nm_grains_cm-1": {"50%": 142, "90%": 294}, "percent_of_heat_by_the_lowest_three_branches_in_100_nm_grains": 47, "lattice_thermal_diffusivity_mm2_per_s": 4.1, "isochoric_heat_capacity_MJ_per_m3_K": 2.35, "heat_carriers": {"median_free_path_nm": 18, "median_speed_km_per_s": 4.5, "median_lifetime_ps": 4.5, "percent_of_heat_capacity_that_carries_half_the_heat": 1.9}, "heat_carriers_along_the_best_direction": {"median_speed_km_per_s": 3.5, "median_lifetime_ps": 3.9, "percent_of_heat_capacity_that_carries_half_the_heat": 1.3}, "heat_carriers_along_the_worst_direction": {"median_speed_km_per_s": 3.2, "median_lifetime_ps": 7.8, "percent_of_heat_capacity_that_carries_half_the_heat": 0.29}, "frequency_below_which_heat_is_carried_cm-1": {"50%": 106, "90%": 253}, "percent_of_heat_by_frequency_cm-1": {"0 to 50": 9, "50 to 100": 36, "100 to 150": 21, "150 to 200": 14, "200 to 250": 10, "250 to 300": 3, "300 to 350": 2, "350 to 400": 1, "over 400": 4}, "percent_of_heat_by_branch": {"1": 17, "2": 24, "3": 18, "4": 3, "5": 4, "6": 3, "7 to 48": 31}, "modes_that_carry_the_most_heat": [{"branch": 3, "at": "q = (1/9, 0, 0)", "equivalent_wavevectors": 4, "frequency_cm-1": 69, "speed_km_per_s": 10, "lifetime_ps": 18, "percent_of_heat": 5.4}, {"branch": 2, "at": "q = (1/9, 1/9, 0)", "equivalent_wavevectors": 4, "frequency_cm-1": 55, "speed_km_per_s": 5.6, "lifetime_ps": 43, "percent_of_heat": 3.8}, {"branch": 3, "at": "q = (1/9, 0, 1/3)", "equivalent_wavevectors": 8, "frequency_cm-1": 98, "speed_km_per_s": 8.4, "lifetime_ps": 6.9, "percent_of_heat": 3.1}, {"branch": 2, "at": "q = (1/9, 0, 0)", "equivalent_wavevectors": 4, "frequency_cm-1": 36, "speed_km_per_s": 5.4, "lifetime_ps": 35, "percent_of_heat": 3.1}, {"branch": 2, "at": "q = (1/9, 1/9, 1/3)", "equivalent_wavevectors": 8, "frequency_cm-1": 72, "speed_km_per_s": 5.4, "lifetime_ps": 19, "percent_of_heat": 3.0}, {"branch": 1, "at": "q = (1/9, 0, 1/3)", "equivalent_wavevectors": 8, "frequency_cm-1": 55, "speed_km_per_s": 4.7, "lifetime_ps": 19, "percent_of_heat": 2.8}, {"branch": 1, "at": "q = (1/9, 0, 0)", "equivalent_wavevectors": 4, "frequency_cm-1": 34, "speed_km_per_s": 5.0, "lifetime_ps": 31, "percent_of_heat": 2.4}, {"branch": 2, "at": "q = (2/9, 1/9, 1/3)", "equivalent_wavevectors": 16, "frequency_cm-1": 89, "speed_km_per_s": 4.8, "lifetime_ps": 9.6, "percent_of_heat": 2.0}], "heat_capacity_weighted_anharmonic_linewidth_percent_of_frequency": 2.1, "cubic_forces_at_classical_thermal_displacements_percent_of_harmonic": 14, "four_phonon_percent_of_heat_carrying_phonons_scattering": 8, "tunnelling_percent_of_conductivity": 7}, "measured": ["Measured on Sc2SiO5 (monoclinic C2/c): thermal conductivity 7.5 W/(m K) (single crystal, 303 K, undoped).", "Measured on Sc2SiO5 (C2/c): thermal conductivity 2.41 W/(m K) (polycrystal, 295 K, hot disk)."], "structure": {"origin_choice": 2, "cell": {"a": 5.586, "c": 12.716}, "sites": [["Sc", "8c", 0, 0, 0], ["Si", "4b", 0, 0.25, 0.375], ["O", "4a", 0, 0.75, 0.125], ["O", "16h", 0, 0.0025, 0.3062]], "relaxed_in": "r²SCAN", "starting_structure": "a calculated one from the Alexandria database"}, "ground_state": {"method": "r²SCAN", "program": "dft", "energy_above_hull_meV_per_atom": 65, "magnetic_order": "none"}, "notes_on_the_results": {"notes": ["The conductivity would be 9% higher without four-phonon scattering, and unchanged in the relaxation-time approximation.", "Our own correction for the longest sound waves, which phono3py's mesh samples poorly, gives 11% of the conductivity.", "Tunnelling isn't calculated again for the mean values without four-phonon scattering, with one isotope of each element and in grains, but is held at 0.69 W/(m K).", "By the fitted force constants, the lowest optical mode at Γ is 113 cm⁻¹, with 53% of its kinetic energy on O (52% on O2) and 46% on Sc; and the lowest mode of the waves that double the cell, at q = (1/2, 0, 1/2), is 84 cm⁻¹, with 49% of its kinetic energy on O (49% on O2) and 44% on Sc.", "A separate calculation of its harmonic spectrum, by frozen waves, found no imaginary mode at its own wavevectors.", "The remaining notes are on the crystal's structure and ground state.", "Another structure of this formula, one from the Materials Project in space group C2/c, lies 49 meV per atom below the crystal."]}, "run_times": {"this_property": ["Drawing of randomly displaced supercells: 1 s on 4 vCPUs (Intel Xeon).", "r²SCAN single point, 56 runs: from 9 s (80 atoms, 4 k-points) to 21 s (80 atoms, 12 k-points) on 16 vCPUs (AMD EPYC), summing to 11 min.", "r²SCAN single point, 16 runs: from 13 s (48 atoms, 4 k-points) to 25 s (48 atoms, 9 k-points) on 4 vCPUs (AMD EPYC), summing to 5.4 min.", "r²SCAN DFPT permittivity and Born charges with their ground state (16 atoms, 75 k-points, further k-points of its own for the field's response): 9 s on 16 vCPUs (AMD EPYC).", "phono3py and FourPhonon, phonon Boltzmann transport with three-phonon scattering and randomly sampled four-phonon processes, after a fit of force constants to given forces (16 atoms, 486 three-phonon q-points): 3.2 min on 16 vCPUs (AMD EPYC).", "Together these used 4.3 vCPU-hours."]}}